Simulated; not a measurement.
{"material": "amorphous Hf₈₂La₁₈ oxynitride with 32% N", "family": "amorphous high-κ oxides", "design": {"base": "Hf", "second": "La", "second_percent": 18, "third": null, "third_percent": 0, "fourth": null, "fourth_percent": 0, "nitrogen": 32}, "nominal_atomic_percent": {"Hf": 30.98, "La": 6.8, "N": 19.91, "O": 42.31}, "method": "One cell of this glass, which learned potentials quenched from the melt and DFT then relaxed. One cell's values scatter about the glass's. Springs kept the hot anions from pairing. So fast a quench leaves more disorder than a real glass has, and the composition may really crystallise or unmix. VASP then calculated the cells in r²SCAN+rVV10 at one k-point, without spin. A cell counts as relaxed if no force is over 0.15 eV/Å. A learned potential proposes how the ions follow a strain or a field, and directions in which it slides are pinned. That can leave one cell's modulus a fifth too high. The moduli are Voigt's averages, an upper bound. Neighbours are counted within 1.32 times the cation's usual distance to its three nearest anions, and their means are over the cations. The mean bond length averages each kind of bond's median. The formation energy is from the elements' crystals and molecules, whose runs had their own cutoff and k-meshes, with no correction. The electrons' responses are plain r²SCAN's. The spectrum is of independent electrons on a finer mesh, with the empty bands raised by HSE06's shift. Tauc's line is fitted where α is 30,000 to 200,000 per cm, and no gap is given where it ends well below the cells' lowest transitions. The index is at 633 nm, from ε∞ in a finite field, with that spectrum's dispersion.", "check_against_measurements": {"summary": "Against measurements on dense films and bulk glasses of oxides and oxynitrides, this method's mean error, and its root-mean-square error in a change, were: density 1% low and 5% (45 cases); Young's modulus 18% low and 21% (29 cases); index 1% high and 3% (34 cases); dielectric constant κ 3% low and 37% (76 cases); Tauc gap 13% low and 23% (31 cases, and 1 with no value). Over amorphous materials of all sorts, they were 1% high and 2% for 50 bond lengths, and 1% high and 13% for 53 coordination numbers. No formation energy or thermal conductivity was compared.", "properties": {"density": {"bar": "met", "least_change_taken_as_resolved": "12%"}, "Young's modulus": {"bar": "missed, with an error in a change of 21% (23% among films), against a bar of 11% and 64% for predicting no change", "least_change_taken_as_resolved": "26%"}, "refractive index": {"bar": "missed, with an error in a change of 4.1% among films, against a bar of 3.5% and 19% for predicting no change", "least_change_taken_as_resolved": "7%"}, "dielectric constant κ": {"bar": "missed, with an error in a change of 37% (45% among films), against a bar of 15% and 90% for predicting no change", "least_change_taken_as_resolved": "57%"}, "Tauc gap": {"bar": "missed, with an error in a change of 23%, against a bar of 9% and 39% for predicting no change", "least_change_taken_as_resolved": "26%"}, "mean bond length": {"bar": "missed, with an error in a change of 2.7% among films, against a bar of 2% and 22% for predicting no change", "least_change_taken_as_resolved": "4%"}, "mean coordination number": {"bar": "missed, with an error in a change of 13% (15% among films), against a bar of 10% and 69% for predicting no change", "least_change_taken_as_resolved": "17%"}}}, "atoms_in_the_cell": {"Hf": 29, "La": 7, "N": 19, "O": 40}, "density_g_per_cm3": 9.12, "youngs_modulus_gpa": 135.969, "mean_coordination": 6.028, "mean_bond_length_angstrom": 2.212, "formation_energy_ev_per_atom": -3.072, "static_dielectric_constant": 23.447, "refractive_index": 2.332, "tauc_gap_ev": 3.456, "bulk_modulus_gpa": 128.641, "shear_modulus_gpa": 51.354, "electronic_dielectric_constant": 5.16, "hse06_gap_between_levels_at_gamma_ev": 3.726, "failures": [], "structure_from_the_learned_potential": {"cubic_cell_side_angstrom": 10.875, "positions_angstrom": {"Hf": [[8.328, 2.41, 8.712], [3.721, 2.121, 9.581], [0.426, 5.427, 1.443], [7.755, 9.869, 2.755], [1.597, 2.118, 6.74], [2.52, 8.927, 5.608], [5.723, 6.431, 5.77], [8.913, 10.15, 10.498], [8.555, 5.144, 6.073], [0.52, 7.563, 8.973], [5.895, 2.182, 2.937], [3.603, 5.481, 2.77], [7.534, 9.219, 5.694], [6.634, 0.033, 8.327], [0.077, 0.608, 4.251], [5.688, 0.272, 0.38], [0.544, 4.529, 8.441], [5.913, 3.88, 0.245], [0.441, 3.865, 4.397], [2.516, 5.63, 6.108], [0.655, 1.703, 9.818], [9.025, 5.224, 10.089], [8.322, 1.443, 5.762], [6.285, 7.604, 10.861], [8.324, 7.545, 8.148], [10.51, 10.209, 7.307], [4.763, 8.54, 2.856], [5.796, 4.082, 7.949], [4.865, 1.179, 5.856]], "La": [[2.577, 2.149, 2.358], [7.429, 5.737, 2.956], [3.518, 9.309, 8.664], [1.696, 9.093, 1.551], [10.315, 7.625, 4.484], [9.199, 2.418, 1.684], [3.202, 5.971, 10.237]], "N": [[9.882, 8.959, 9.149], [2.175, 5.002, 4.092], [1.888, 3.086, 8.903], [4.867, 2.106, 0.676], [4.553, 4.038, 9.526], [9.711, 5.993, 7.953], [0.343, 5.845, 10.301], [6.341, 2.145, 7.643], [7.665, 7.224, 5.235], [8.696, 0.427, 7.821], [7.95, 6.952, 10.065], [1.53, 2.021, 4.651], [7.324, 4.019, 9.635], [8.798, 10.43, 4.472], [4.761, 0.298, 9.314], [9.722, 5.278, 4.43], [0.983, 4.092, 6.448], [10.048, 3.259, 9.527], [7.055, 0.672, 1.997]], "O": [[6.821, 4.791, 5.024], [4.753, 7.589, 9.602], [2.428, 4.805, 1.23], [3.92, 7.472, 6.211], [0.667, 9.815, 5.283], [1.93, 6.12, 8.104], [0.451, 7.223, 2.294], [1.403, 7.196, 5.483], [7.161, 3.541, 1.965], [9.268, 4.992, 1.229], [6.871, 5.874, 7.466], [4.641, 3.814, 2.765], [6.663, 2.079, 4.755], [0.936, 0.258, 2.491], [5.624, 5.771, 0.847], [9.381, 8.658, 6.591], [1.388, 8.855, 7.582], [9.558, 2.185, 4.071], [4.32, 1.289, 3.903], [6.891, 9.571, 10.31], [4.456, 4.917, 6.529], [5.094, 6.614, 3.777], [10.544, 1.156, 6.281], [2.28, 1.348, 0.048], [3.591, 2.119, 7.094], [6.162, 9.379, 4.1], [7.513, 1.047, 10.091], [1.117, 0.541, 8.279], [6.515, 0.054, 6.239], [9.185, 9.395, 1.429], [1.942, 8.281, 10.204], [4.464, 9.829, 1.3], [0.385, 3.484, 2.281], [3.506, 7.3, 1.717], [8.728, 3.239, 6.764], [3.739, 10.376, 6.356], [10.134, 0.779, 0.115], [3.011, 9.103, 3.696], [6.689, 8.116, 1.94], [6.776, 8.873, 7.638]]}}, "structure_relaxed_by_dft": {"cubic_cell_side_angstrom": 10.87, "positions_angstrom": {"Hf": [[8.323, 2.402, 8.719], [3.705, 2.107, 9.551], [0.439, 5.444, 1.457], [7.749, 9.85, 2.766], [1.608, 2.108, 6.732], [2.495, 8.944, 5.587], [5.713, 6.474, 5.803], [8.892, 10.101, 10.534], [8.548, 5.156, 6.11], [0.538, 7.584, 8.972], [5.909, 2.156, 2.919], [3.621, 5.472, 2.77], [7.531, 9.232, 5.696], [6.621, 0.028, 8.305], [0.072, 0.617, 4.242], [5.688, 0.255, 0.355], [0.539, 4.526, 8.441], [5.894, 3.874, 0.254], [0.419, 3.864, 4.406], [2.506, 5.634, 6.098], [0.654, 1.681, 9.817], [9.025, 5.225, 10.109], [8.313, 1.466, 5.758], [6.273, 7.583, 0.029], [8.308, 7.563, 8.191], [10.504, 10.203, 7.286], [4.772, 8.52, 2.879], [5.795, 4.091, 7.94], [4.859, 1.205, 5.833]], "La": [[2.587, 2.175, 2.355], [7.405, 5.703, 2.998], [3.584, 9.221, 8.59], [1.739, 9.112, 1.541], [10.304, 7.64, 4.465], [9.227, 2.429, 1.654], [3.187, 5.944, 10.234]], "N": [[9.862, 8.965, 9.134], [2.18, 4.994, 4.089], [1.872, 3.074, 8.901], [4.859, 2.082, 0.678], [4.548, 4.014, 9.519], [9.683, 6.007, 7.976], [0.371, 5.848, 10.314], [6.358, 2.16, 7.603], [7.63, 7.243, 5.179], [8.668, 0.426, 7.755], [7.947, 6.952, 10.097], [1.54, 2.019, 4.649], [7.321, 4.016, 9.631], [8.8, 10.44, 4.471], [4.748, 0.275, 9.284], [9.688, 5.29, 4.433], [0.988, 4.094, 6.444], [10.037, 3.265, 9.554], [7.086, 0.654, 1.957]], "O": [[6.801, 4.789, 5.088], [4.771, 7.527, 9.603], [2.439, 4.777, 1.24], [3.917, 7.538, 6.251], [0.639, 9.811, 5.28], [1.911, 6.123, 8.094], [0.489, 7.248, 2.296], [1.403, 7.201, 5.474], [7.179, 3.508, 1.939], [9.28, 5.012, 1.25], [6.882, 5.902, 7.473], [4.683, 3.811, 2.729], [6.658, 2.085, 4.741], [0.917, 0.269, 2.478], [5.621, 5.758, 0.881], [9.357, 8.65, 6.588], [1.387, 8.856, 7.568], [9.572, 2.211, 4.062], [4.321, 1.289, 3.872], [6.885, 9.535, 10.297], [4.444, 4.964, 6.545], [5.059, 6.61, 3.82], [10.547, 1.156, 6.271], [2.267, 1.333, 0.056], [3.608, 2.137, 7.119], [6.15, 9.408, 4.099], [7.489, 1.015, 10.051], [1.108, 0.545, 8.26], [6.479, 0.059, 6.218], [9.196, 9.345, 1.456], [1.966, 8.305, 10.186], [4.512, 9.776, 1.294], [0.398, 3.49, 2.282], [3.524, 7.279, 1.711], [8.756, 3.249, 6.777], [3.692, 10.421, 6.32], [10.088, 0.773, 0.079], [3.004, 9.095, 3.676], [6.708, 8.065, 1.988], [6.739, 8.862, 7.622]]}}, "run_times": ["melt and quench on the learned potential PET-MAD-S 1.6 (with VASP's single points, to correct its pressure), 6 runs (95 to 103 atoms): 4,774 to 10,873 s each on 4 vCPUs (AMD EPYC).", "r²SCAN+rVV10 relaxation in VASP, 6 runs (95 to 103 atoms): 472 to 3,443 s each on 16 vCPUs (AMD EPYC).", "r²SCAN response to a field in VASP, 4 runs (95 to 103 atoms): 1,804 to 2,807 s each on 16 vCPUs (AMD EPYC).", "r²SCAN+rVV10 force constants in VASP, 4 runs (95 to 103 atoms): 1,142 to 1,555 s each on 16 vCPUs (AMD EPYC).", "r²SCAN+rVV10 elastic constants in VASP, 6 runs (95 to 103 atoms): 1,685 to 6,091 s each on 16 vCPUs (AMD EPYC, Intel Xeon).", "HSE06 levels in VASP, 4 runs (95 to 103 atoms): 239 to 524 s each on 16 vCPUs (AMD EPYC).", "r²SCAN optical spectrum in VASP, 4 runs (95 to 103 atoms): 1,038 to 1,326 s each on 16 vCPUs (AMD EPYC)."]}